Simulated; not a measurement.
{"formula": "Cs2(N3)Cl", "space_group": "P4/mbm", "property": "effective masses", "method": {"name": "r²SCAN+rVV10 without spin–orbit coupling or phonons, as the bare bands' conductivity masses, averaged over each edge's carriers at 300 K", "program": "The DFT code and BoltzTraP2 26.3.1", "known_error": "In our tests against HSE06 with spin–orbit coupling, r²SCAN's mean masses were 8% off for the electrons of 12 semiconductors and 13% off for the holes of nine, which were mostly too light."}, "notes": ["A carrier's mass is the harmonic mean over directions.", "The distance to the next band is the least at one k-point, among the states within 0.1 eV of the edge.", "Values are capped at 50 mₑ. A heavier mass is only rough, and the interpolation's noise can make it far too light.", "The remaining notes are on the crystal's structure and ground state.", "r²SCAN makes azides too stable beside N₂. So an azide can seem stable though the real one would release energy by giving off N₂.", "The gap in r²SCAN+rVV10 is typically 20 to 30% too narrow, by our tests."], "structure": {"cell": {"a": 6.12, "c": 8.074}, "sites": [["Cs", "4e", 0, 0, 0.2379], ["N", "2c", 0, 0.5, 0.5], ["N", "4h", 0.136, 0.636, 0.5], ["Cl", "2d", 0, 0.5, 0]], "relaxed_in": "r²SCAN+rVV10", "starting_structure": "a calculated one, made by putting other elements into a structure from the Materials Project or the Crystallography Open Database and relaxing it with the learned potential PET-OMat"}, "values": {"electron_mass_mₑ": 0.73, "electron_masses_by_direction_mₑ": {"in the ab plane": 0.6, "along c": 1.3}, "electron_density_of_states_mass_mₑ": 0.75, "effective_density_of_conduction_states_at_300_K_per_cm3": 1.6e+19, "conduction_bottom_at": "Z", "distance_to_the_next_conduction_band_eV": 0.23, "hole_mass_mₑ": 3.0, "hole_masses_by_direction_mₑ": {"in the ab plane": 2.0, "along c": "over 50"}, "hole_density_of_states_mass_mₑ": 4.7, "effective_density_of_valence_states_at_300_K_per_cm3": 2.5e+20, "valence_top_at": "Z", "distance_to_the_next_valence_band_eV": 0.27}, "ground_state": {"method": "r²SCAN+rVV10", "program": "dft", "energy_above_hull_meV_per_atom": 1, "magnetic_order": "none"}, "notes_on_the_results": {"notes": ["Holes, whose edge lies at Z: 1.97 mₑ in the ab plane and 5300 along c, with a harmonic mean of 2.95. Their density-of-states mass, with all bands and valleys, is 4.66 mₑ. At the edge's own wavevector, the next band lies 0.33 eV lower. Among the states within 0.1 eV of the edge, that vertical distance falls to about 0.27 eV."]}, "run_times": {"this_property": ["r²SCAN+rVV10 single point with band energies, 2 runs (12 atoms, 36 k-points): 5 s (bands at 1 k-point) and 9 s (bands at 30 k-points) on 4 vCPUs (Intel Xeon).", "r²SCAN+rVV10 single point with band energies, 4 runs (12 atoms, 36 k-points): from 7 s (bands at 121 k-points) to 29 s (bands at 320 k-points) on 16 vCPUs (Intel Xeon), summing to 55 s.", "BoltzTraP2, band interpolation and Boltzmann transport (12 atoms, 6 bands, 174 irreducible k-points): 3 s on 4 vCPUs (AMD EPYC).", "Together these used 16 vCPU-minutes."]}}